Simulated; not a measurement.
{"formula": "Li2CrZr2S6", "space_group": "C2/m", "property": "relaxed structure and formation energy", "method": {"name": "r²SCAN", "program": "dft", "known_error": "On magnetic metals in our tests, it missed measured formation enthalpies by 0.08 eV per atom and volumes by 2% on average. Its competing phases and elements may have used any of our builds. Put on one zero, their energies agreed within 0.13 meV per atom in nine of ten, but about one magnetic run in fifty ended in another state."}, "notes": ["A learned potential took the relaxation's first steps, and DFT finished it. No distortion of lower symmetry was looked for, except any that an order of spins or orbitals brings, so the crystal may be unstable against one.", "The hull is built from a list of measured and predicted phases of these elements, in the same method. Most of those were relaxed by a learned potential and then loosely by DFT, which in a few left the potential's cell as it was.", "In our tests the cohesive energies of 22 transition metals missed by 0.4 eV per atom on average, and a compound carries its elements' errors in proportion.", "The states at the Fermi level are averaged over about 0.1 eV.", "A label such as S1 counts that element's sites, in the structure's order.", "The formation energy is relative to bcc Li, antiferromagnetic bcc Cr, ω-Zr (lower in r²SCAN than its usual form) and orthorhombic S₈.", "Our list of phases has no other structure of this formula, so none was compared.", "Without a U, r²SCAN can turn an insulating sulfide or selenide with moments into a metal, as r²SCAN did GaV₄S₈ in our tests, though most such metals had no gap in HSE06 either.", "r²SCAN can give a metal moments that are too large, or that the real one lacks, and can choose the wrong order."], "structure": {"cell": {"a": 6.211, "b": 10.734, "c": 6.517, "beta": 108.16}, "sites": [["Li", "4g", 0, 0.1671, 0], ["Cr", "2c", 0, 0, 0.5], ["Zr", "4h", 0, 0.3347, 0.5], ["S", "4i", 0.2358, 0, 0.2636], ["S", "8j", 0.2361, 0.1597, 0.736]], "relaxed_in": "r²SCAN", "before_relaxation": {"source": "a calculated one from the Alexandria database", "space_group": "C2/m", "cell": {"a": 6.179, "b": 10.68, "c": 6.569, "beta": 108.09}, "sites": [["Li", "4g", 0, 0.1696, 0], ["Cr", "2c", 0, 0, 0.5], ["Zr", "4h", 0, 0.3341, 0.5], ["S", "4i", 0.2338, 0, 0.2627], ["S", "8j", 0.2366, 0.1583, 0.7378]]}}, "values": {"formation_energy_eV_per_atom": -1.585, "energy_above_hull_meV_per_atom": 32, "cohesive_energy_eV_per_atom": 4.83, "band_gap_eV": 0.0, "states_at_fermi_level_per_eV_per_atom": 0.26, "unenhanced_sommerfeld_coefficient_mJ_per_K2_per_mol_of_atoms": 0.62, "density_g_per_cm3": 3.54, "volume_Å3_per_atom": 18.77, "magnetic_order": "antiferromagnetic", "kind_of_order_is_decided_in_this_method": true, "net_moment_μB_per_formula_unit": 0.0, "dimensions_of_bonding": 3, "is_polar": false, "nearest_neighbours_Å": {"Cr–S": 2.43, "Zr–S": 2.57, "Li–S": 2.59}, "neighbours": {"Li": "6 S (2 at 2.59, 2 at 2.60 and 2 at 2.71 Å) [LiS₆ octahedron, angles 82 to 96°]", "Cr": "6 S (2 at 2.43 and 4 at 2.46 Å) [CrS₆ octahedron]", "Zr": "6 S (2 at 2.57 and 4 at 2.58 Å) [ZrS₆ octahedron, angles 86 to 93°]", "S1": "1 Cr at 2.43 Å, 2 Zr at 2.58 Å and 2 Li at 2.60 Å", "S2": "1 Cr at 2.46 Å, 2 Zr at 2.57 and 2.58 Å and 2 Li at 2.59 and 2.71 Å"}, "shortest_distances_of_other_pairs_Å": {"Zr–Zr": 3.55, "Cr–Zr": 3.58, "Li–Li": 3.58, "Li–Cr": 3.72, "Li–Zr": 3.72}, "lowest_mixture_of_other_formulas": [{"formula": "LiCrS2", "space_group": "P-3m1", "share_of_atoms": 0.364, "formation_energy_eV_per_atom": -1.299, "structure_is_from": "the Materials Project"}, {"formula": "LiZr4S8", "space_group": "F-43m", "share_of_atoms": 0.236, "formation_energy_eV_per_atom": -1.81, "structure_is_from": "Alexandria"}, {"formula": "Li2ZrS3", "space_group": "C2/m", "share_of_atoms": 0.218, "formation_energy_eV_per_atom": -1.732, "structure_is_by_analogy": true}, {"formula": "Zr2S3", "space_group": "C2/m", "share_of_atoms": 0.182, "formation_energy_eV_per_atom": -1.866, "structure_is_by_analogy": true}], "energy_above_that_mixture_meV_per_atom": 32}, "notes_on_the_results": {"notes": ["Through its 6 S, Li shares edges with 3 Li, 2 Cr and 4 Zr, and corners with 2 Cr and 4 Zr. Through its 6 S, Cr shares edges with 4 Li and 6 Zr, and corners with 4 Li. Through its 6 S, Zr shares edges with 4 Li, 3 Cr and 3 Zr, and corners with 4 Li.", "Its Fermi level lies about 0.6 eV above a gap of about 1.2 eV, with 2 electrons between them for every 22 atoms."]}, "run_times": {"relaxation_and_ground_state": ["The learned potential PET-OMat, first guess at the structure, which DFT may not use (11 atoms): 10 s on 4 vCPUs (AMD EPYC).", "r²SCAN single point, 2 runs (11 atoms): 19 s (45 k-points, spin-polarised) and 19 s (180 k-points, light settings) on 4 vCPUs (Intel Xeon).", "r²SCAN single point, 13 runs (spin-polarised): from 4 s (11 atoms, 180 k-points, light settings) to 97 s (44 atoms, 128 k-points) on 16 vCPUs, summing to 5.7 min.", "r²SCAN relaxation, 2 runs (spin-polarised, 6 steps): 40 s (11 atoms, 192 k-points) and 92 s (44 atoms, 54 k-points) on 16 vCPUs (Intel Xeon).", "r²SCAN single point with band energies (22 atoms, 256 k-points, bands at 150 k-points, spin-polarised): 56 s on 16 vCPUs (Intel Xeon).", "Together these used 2.4 vCPU-hours."]}}